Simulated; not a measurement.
{"formula": "YPd2Ge2", "space_group": "I4/mmm", "property": "dilute substitutional solute", "of": {"solute": "P"}, "method": {"name": "r²SCAN supercell, relaxed in a fixed cell and corrected for its strain", "program": "dft", "known_error": "In pure non-magnetic metals, plain r²SCAN missed 22 measured heats of solution by 0.13 eV on average and up to 0.5, 32 changes of volume by 0.6 Å³ and up to 3.8, with transition metals' the worst, and 18 bindings with a vacancy by 0.07 eV and up to 0.2, and all three heats at saturation were 0.3 to 0.7 eV too high; no compound was checked."}, "notes": ["One atom of P took the place of one of Ge or Pd or Y in a supercell of 50 atoms that repeats every 9.5 Å, and the atoms were relaxed in the fixed cell. Each of three unlike sites was calculated."], "caution": "Some of these results are doubtful; see the notes after them.", "structure": {"cell": {"a": 4.233, "c": 10.152}, "sites": [["Y", "2a", 0, 0, 0], ["Pd", "4d", 0, 0.5, 0.25], ["Ge", "4e", 0, 0, 0.3806]], "relaxed_in": "r²SCAN", "starting_structure": "a calculated one from the Open Quantum Materials Database"}, "values": {"replaces": "Ge", "heat_of_solution_from_its_element_eV": -0.89, "chemical_potential_of_the_replaced_atom_for_that_heat_from_its_element_eV": -0.35, "heat_of_solution_at_saturation_eV": 0.61, "change_of_volume_Å3_per_solute_atom": -4.5}, "ground_state": {"method": "r²SCAN", "program": "dft", "energy_above_hull_meV_per_atom": 0, "magnetic_order": "none"}, "notes_on_the_results": {"notes": ["Its heat of solution on Ge is −0.89 eV, counted from black P (space group Cmce; measured enthalpies usually start from red P or else from white P, which lies higher), so dissolving it gives off heat. That is for the growth of the host that favours the solute most, with a chemical potential, counted from the element at 0 K, of −0.35 eV for Ge, in equilibrium with solid Y₃Pd₄Ge₄ (structure by analogy) and solid YPd₃Ge₂ from Alexandria. The heat would be 0.82 eV on Pd and 2.11 eV on Y, in the growth that favours each. So those differences needn't be site preferences. The P prefers the site of Ge to that of Pd by 2.02 eV where the host is grown poorest in Ge, the site of Ge to that of Pd by 1.38 eV where it is poorest in Pd, and the site of Ge to that of Pd by 1.50 eV where it is poorest in Y. At saturation the heat on Ge is 0.61 eV, with chemical potentials, counted from the elements at 0 K, of −1.23 eV for P and −0.08 eV for Ge, in equilibrium with solid YP from the Materials Project and solid YPd₆Ge₄ from Alexandria. That heat depends on how stable solid YPd₆Ge₄ really is, for which only a predicted structure was used. The higher the heat at saturation, the less dissolves.", "With the P on Ge, relaxing moves the nearest atoms: 1 Ge by 0.03 Å inwards; 4 Pd by 0.09 Å inwards. The P ends 0.05 Å off the site, and as nearest neighbours has 1 Ge at 2.34 Å and 4 Pd at 2.44 Å. By the cell's stress and the host's bulk modulus, each atom of P would shrink the crystal by 4.5 Å³, or 25% of a mean atom's volume. This state has no moments, and no run started with one on the solute.", "On Pd the P would change the volume by +2.1 Å³, and has 4 Ge at 2.44 to 2.68 Å, 4 Pd at 2.50 to 3.44 Å and 3 Y at 3.11 to 3.27 Å. On Y it would change the volume by +3.7 Å³, ends 1.16 Å off the site, and has 2 Ge at 2.40 to 2.54 Å and 2 Pd at 2.49 Å.", "No site between the atoms was calculated. Each cell was relaxed again after the P had been pushed 0.3 Å off its place, so that no symmetry could hold it. That lowered the cell's energy by 1.20 eV for the lone P on Y, and the results above are for that form. A lower form may still have been missed. Zero-point motion and the entropy of vibrations are left out.", "The remaining notes are on the crystal's structure and ground state.", "Learned potentials relaxed some other structures of this formula and put them higher, and DFT didn't calculate them, so one may still be lower."]}, "run_times": {"this_property": ["Choice of a supercell: 3 s on 16 vCPUs (AMD EPYC).", "r²SCAN single point, 11 runs: from 27 s (5 atoms, 1,750 k-points) to 4.2 min (50 atoms, 175 k-points) on 16 vCPUs (AMD EPYC), summing to 20 min.", "r²SCAN relaxation in a fixed cell, 10 runs (50 atoms, 18 k-points): from 27 s (4 steps) to 87 s (8 steps) on 16 vCPUs (AMD EPYC), summing to 9.5 min.", "Together these used 7.9 vCPU-hours.", "Its runs, timed or not, include those on the perfect crystal, but not any shared ones behind its elements' energies and its competing phases."]}}